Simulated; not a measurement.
{"formula": "RhAuIn4", "space_group": "P4/mmm", "property": "surface energy and work function", "of": {"face": "(1 0 1)", "termination": "In, with In at 0.10 Å and RhAu at 0.98 Å beneath it as cut"}, "method": {"name": "r²SCAN on a slab", "program": "dft", "known_error": "In our r²SCAN tests, work functions were 0.2 eV too low on average and up to 0.7 (37 faces of 16 crystals), and five elements' mean surface energies within 21% of measurement; compounds' are untested."}, "notes": ["The surface stress is rough: in our test on one face of a metal, it went from 0.8 to 1.9 N/m with the mesh and the thickness.", "The cut breaks 16.7 In–In (3.10 to 3.46 Å), 5.6 Au–In (2.84 Å) and 5.6 Rh–In (2.74 Å) bonds per nm², for the two new faces together.", "The slab is bare and stoichiometric. A learned potential (PET-OMat) chose its cut and starting positions, from which r²SCAN relaxed it. A reconstruction may have been missed, and no other thickness was tried.", "The values leave out spin–orbit coupling."], "values": {"surface_energy_J_per_m2": 0.8, "work_function_eV": 4.17, "tensile_surface_stress_averaged_over_directions_N_per_m": 0.7, "outer_atoms_move_out_from_slab_middle_A": {"In": -0.05}}, "structure": {"cell": {"a": 4.512, "c": 6.561}, "sites": [["Rh", "1a", 0, 0, 0], ["Au", "1d", 0.5, 0.5, 0.5], ["In", "4i", 0, 0.5, 0.2365]], "relaxed_in": "r²SCAN", "starting_structure": "a calculated one from the Alexandria database", "slab": {"atoms": 24, "thickness_A": 14.9, "surface_cell": {"a": 4.51, "b": 7.96, "gamma": 90.0}}}, "ground_state": {"method": "r²SCAN", "program": "dft", "energy_above_hull_meV_per_atom": 2, "magnetic_order": "none"}, "run_times": {"this_property": ["The learned potential PET-OMat, first guess at the structure, which DFT may not use (6 atoms): 9 s on 4 vCPUs (AMD EPYC).", "The learned potential PET-OMat, screening and relaxations of candidate slabs, 3 runs (at most 112 atoms): from 35 s (1 face) to 3.7 min (13 faces) on 16 vCPUs, summing to 5.1 min.", "r²SCAN relaxation in a fixed cell, 5 runs (cell with vacuum): from 25 s (24 atoms, 36 k-points, 5 steps) to 69 s (24 atoms, 36 k-points, 4 steps) on 16 vCPUs (Intel Xeon), summing to 3.6 min.", "r²SCAN single point, 7 runs: from 21 s (12 atoms, 810 k-points) to 49 s (36 atoms, 60 k-points, cell with vacuum) on 16 vCPUs, summing to 4.3 min.", "r²SCAN single point, 2 runs (6 atoms): 94 s (1,620 k-points) and 2.3 min (1,512 k-points) on 4 vCPUs (Intel Xeon).", "Together these used 3.7 vCPU-hours.", "These runs were for 5 cuts of its faces together."]}}